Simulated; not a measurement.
{"formula": "K2PbHgO4", "space_group": "P2/m", "property": "spin–orbit splittings at the band edges", "method": {"name": "r²SCAN with spin–orbit coupling", "program": "dft", "known_error": "In our tests on 11 semiconductors with no atom heavier than tellurium, r²SCAN's split-off energies were typically 5% under the measured ones (in Carrier and Wei, arXiv:cond-mat/0403409), while its gaps are usually too narrow, and its spin splittings have had only one test against measurement (Sakano et al., arXiv:1205.3005)."}, "notes": ["The bands, and so the gap, were made self-consistent with spin–orbit coupling, with no atom moved.", "The crystal has an inversion, which with time reversal keeps every level twofold, so no band's spins are split.", "Coordinates of k are in the reciprocal axes of the conventional cell."], "structure": {"cell": {"a": 6.113, "b": 3.423, "c": 6.447, "beta": 109.51}, "sites": [["K", "1a", 0, 0, 0], ["K", "1e", 0.5, 0.5, 0], ["Pb", "1f", 0, 0.5, 0.5], ["Hg", "1g", 0.5, 0, 0.5], ["O", "2m", 0.2089, 0, 0.7026], ["O", "2n", 0.2398, 0.5, 0.3144]], "relaxed_in": "r²SCAN", "starting_structure": "a calculated one from the Alexandria database"}, "values": {"r²SCAN_gap_without_the_coupling_eV": 0.51, "r²SCAN_gap_with_the_coupling_eV": 0.49, "valence_top_at": "zone-boundary point k = (0, 0, 0.5)", "conduction_bottom_at": "Γ", "valence_spin_splitting_meV": 0, "valence_spin_splitting_coefficient_α_eV_Å": 0, "conduction_spin_splitting_meV": 0, "conduction_spin_splitting_coefficient_α_eV_Å": 0}, "ground_state": {"method": "r²SCAN", "program": "dft", "energy_above_hull_meV_per_atom": 22, "magnetic_order": "none"}, "notes_on_the_results": {"notes": ["Without the coupling, neither edge is a threefold level that lies clear of the other bands, so no split-off energy is given.", "The remaining notes are on the crystal's structure and ground state.", "At its size, the gap in r²SCAN is typically 20 to 40% too narrow, by our tests, and can be under half the real one."]}, "run_times": {"this_property": ["r²SCAN+SOC single point with band energies (8 atoms, 120 k-points, with a search for the band edges over many further k-points): 18 s on 16 vCPUs (Intel Xeon)."]}}